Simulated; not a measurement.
{"formula": "SrBiCuOSe2", "space_group": "P2_1/m", "property": "orbital make-up of the electronic states", "method": {"name": "r²SCAN, with Löwdin's projections of the states", "program": "our DFT code", "known_error": "In our tests on 61 crystals, our DFT code and VASP agreed within 0.05 eV on a centre and 1 point on a share nine times in ten, but another choice of orbitals often changes a share by 10 to 60% of itself, and typically moves a centre by 0.1 eV, or by 0.3 for an early metal's d and 0.7 for a metal's p."}, "notes": ["Our DFT code projects the states on free atoms' orbitals, made orthogonal by Löwdin's method, and our own script averages over energy, so counts and shares are approximate.", "A shell's centre is the mean energy of the middle 80% of its filled states, over all its element's atoms, and its marks are the means around their 10% and 90% points. Its count includes its share of the bonds, so a formally empty shell has one too.", "What a shell has below the lowest energy that is counted, as in the 2s bands of N, O and F, is left out, so its count can be short.", "Energies are from the valence-band top, and states are counted down to −12 eV, or −17 for Bi 6s. A shell may have gaps between its marks, so its centre is a mean and needn't be a level. Weight in a distant band can pull a mark far out, and the centre too.", "The shares of the highest filled and the lowest empty state are means over any states that are degenerate with them. Those within 0.3 eV can differ, since a flatter band nearby can outweigh that state.", "The rest of the states lies in shells that aren't named, such as most elements' outer s, or in no orbital, as between the atoms. Most metals' empty p shells aren't projected on, so their neighbours' counts and shares take in part of that weight.", "The empty d shell of Sr is projected on for the shares, and not for the counts.", "The d shell of Sr is wide enough to take in part of the neighbours' states, so its weight in the filled states can be too high.", "These states are calculated without spin–orbit coupling, which would split Bi 6p and Se 4p.", "The remaining notes are on the crystal's structure and ground state.", "r²SCAN puts Cu's and Ag's filled d levels too high, so such a compound's gap is typically 0.6 to 1.1 eV too narrow, and can close.", "With spin–orbit coupling a gap in r²SCAN is usually too narrow, so it needn't be nearer the real one than the gap without."], "values": {"filled_shells": {"Bi 6s": {"electrons_per_atom": 1.8, "centre_eV": -10.33, "lower_mark_eV": -13.2, "upper_mark_eV": -4.0}, "Bi 6p": {"electrons_per_atom": 1.9, "centre_eV": -4.16, "lower_mark_eV": -5.3, "upper_mark_eV": -1.7}, "Cu 3d": {"electrons_per_atom": 9.8, "centre_eV": -1.69, "lower_mark_eV": -3.2, "upper_mark_eV": -0.6}, "O 2p": {"electrons_per_atom": 5.1, "centre_eV": -3.42, "lower_mark_eV": -4.8, "upper_mark_eV": -2.4}, "Se 4p": {"electrons_per_atom": 4.9, "centre_eV": -2.93, "lower_mark_eV": -5.1, "upper_mark_eV": -0.6}}, "shares_within_0.3_eV_of_the_valence_band_top_percent": {"Se 4p": 47, "Cu 3d": 42, "Bi 6p": 4, "Sr 4d": 2, "Bi 6s": 1, "O 2p": 1, "the rest": 3}, "shares_within_0.3_eV_of_the_conduction_band_bottom_percent": {"Bi 6p": 50, "Se 4p": 14, "Sr 4d": 5, "O 2p": 4, "Bi 6s": 2, "Cu 3d": 2, "the rest": 23}, "shares_of_the_highest_filled_state_percent": {"Se 4p": 49, "Cu 3d": 44, "Bi 6p": 4, "O 2p": 2, "the rest": 1}, "shares_of_the_lowest_empty_state_percent": {"Bi 6p": 50, "Sr 4d": 10, "Se 4p": 10, "O 2p": 3, "Bi 6s": 2, "Cu 3d": 1, "the rest": 24}}, "structure": {"cell": {"a": 7.664, "b": 4.055, "c": 9.259, "beta": 113.89}, "sites": [["Sr", "2e", 0.1496, 0.25, 0.4122], ["Bi", "2e", 0.6108, 0.25, 0.2031], ["Cu", "2e", 0.8705, 0.25, 0.9679], ["O", "2e", 0.8295, 0.25, 0.4267], ["Se", "2e", 0.131, 0.25, 0.8724], ["Se", "2e", 0.5878, 0.25, 0.71]], "relaxed_in": "r²SCAN", "starting_structure": "a calculated one from the Open Quantum Materials Database"}, "ground_state": {"method": "r²SCAN", "program": "our DFT code", "energy_above_hull_meV_per_atom": 3, "magnetic_order": "none"}, "run_times": {"this_property": ["Our DFT code, r²SCAN single point with density of states, 2 runs (12 atoms, 72 k-points, 784-point k-mesh for the density of states): 33 to 38 s each on 16 vCPUs (AMD EPYC).", "Of these, the runs added for the analysis of the shells (methods run: r²SCAN) used 10 vCPU-minutes.", "Of these, the runs added for the analysis of the band edges (methods run: r²SCAN) used 8.8 vCPU-minutes.", "A calculation may also rest on runs that weren't added for it."]}}